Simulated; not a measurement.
{"formula": "Rb2NaRhF6", "space_group": "Fm-3m", "property": "electric field gradients and quadrupole couplings", "method": {"name": "r²SCAN", "program": "dft", "known_error": "In our tests on 74 crystals, 83 quadrupole couplings of various elements lay typically 10% from the measured ones, and within 25% four times in five, though small ones can be far off."}, "notes": ["The gradients are for atoms at rest. Vzz is the tensor's principal value of largest size.", "The remaining notes are on the crystal's structure and ground state.", "In our tests on compounds of Rh, Ir, Pd, Pt or Au with oxygen or a halogen, the gap in r²SCAN was typically 30 to 50% narrower than HSE06's, which may itself be too wide."], "structure": {"cell": {"a": 8.467}, "sites": [["Rb", "8c", 0.25, 0.25, 0.25], ["Na", "4a", 0, 0, 0], ["Rh", "4b", 0.5, 0.5, 0.5], ["F", "24e", 0.2653, 0, 0]], "relaxed_in": "r²SCAN", "starting_structure": "a measured one from the Crystallography Open Database"}, "values": {"sites": {"Rb": {"Vzz_1e21_V_per_m2": 0.0}, "Na": {"Vzz_1e21_V_per_m2": 0.0}, "Rh": {"Vzz_1e21_V_per_m2": 0.0}, "F": {"Vzz_1e21_V_per_m2": 14.3, "asymmetry": 0.0, "Vzz_axis": "along ⟨100⟩ (towards a neighbouring Rh)"}}}, "ground_state": {"method": "r²SCAN", "program": "dft", "energy_above_hull_meV_per_atom": 0, "magnetic_order": "none"}, "notes_on_the_results": {"notes": ["Among the atoms of F, Vzz lies along 3 different directions.", "By Löwdin's projections, F's p orbital along the axis of Vzz holds 1.75 electrons, and the two across it 1.97 each on average. These counts move charge from anions to cations, so they compare only between sites with like neighbours, and to about 0.03 electron. In our tests such counts followed large changes of a gradient, but not always those of about 10%."]}, "run_times": {"this_property": ["r²SCAN single point with electric field gradients (10 atoms, 7×7×7 k-mesh): 5 s on 4 vCPUs (AMD EPYC).", "r²SCAN single point (10 atoms, 7×7×7 k-mesh): 6 s on 4 vCPUs (AMD EPYC).", "Together these used 44 vCPU-seconds."]}}